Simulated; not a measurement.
{"formula": "Cr2FeCo9", "space_group": "P4/mmm", "property": "plasma frequency and Fermi velocity", "method": {"name": "r²SCAN", "program": "The DFT code and BoltzTraP2 26.3.1", "known_error": "In our tests on 28 metals, its plasma frequencies missed the measured ones by 13% in the median and were mostly too high, most of all in the magnets Fe and FeSn, at 1.7 and 2.6 times the measured."}, "notes": ["BoltzTraP2 interpolated the bands from 355 irreducible k-points. The sums over the Fermi surface are at 300 K, without spin–orbit coupling. The plasma frequency is Drude's, unscreened. All electrons are taken to have one mean free path λ, which isn't calculated. Correlations that make electrons heavier are left out.", "These are the figures of the magnetic order that is given, and can change much with that order.", "The remaining notes are on the crystal's structure and ground state.", "r²SCAN puts the magnetic metals Cr, Fe and Co too low in energy beside many of their compounds, so one that has been made can seem unstable, most of all where that element is among its competing phases.", "r²SCAN can give a metal moments that are too large, or that the real one lacks, and can choose the wrong order."], "structure": {"cell": {"a": 3.537, "c": 10.644}, "sites": [["Cr", "2g", 0, 0, 0.3325], ["Fe", "1a", 0, 0, 0], ["Co", "1c", 0.5, 0.5, 0], ["Co", "2e", 0, 0.5, 0.5], ["Co", "2h", 0.5, 0.5, 0.3332], ["Co", "4i", 0, 0.5, 0.167]], "relaxed_in": "r²SCAN", "starting_structure": "a calculated one from the Alexandria database"}, "values": {"plasma_frequency_eV": 3.7, "rms_fermi_velocity_1e5_m_per_s": 2.67, "resistivity_times_mean_free_path_1e-16_ohm_m2": 11.5, "lowest_plasma_frequency_eV": 3.43, "highest_plasma_frequency_eV": 3.83, "resistivity_times_mean_free_path_along_best_axis_1e-16_ohm_m2": 10.5, "resistivity_times_mean_free_path_along_worst_axis_1e-16_ohm_m2": 14.3, "spin_polarisation_of_current_percent": -9}, "ground_state": {"method": "r²SCAN", "program": "dft", "energy_above_hull_meV_per_atom": 157, "magnetic_order": "ferrimagnetic"}, "notes_on_the_results": {"notes": ["The plasma frequency is 3.83 eV in the ab plane and 3.43 along c, with a root mean square of 3.70.", "The resistivity times λ is 10.5 × 10⁻¹⁶ Ω m² in the ab plane and 14.3 along c, with a harmonic mean of 11.5.", "The mean plasma frequency is 2.50 eV for the majority spin and 2.73 eV for the minority spin, which add in squares. In these sums the two spins have 0.08 and 0.74 states per eV and atom, with root-mean-square velocities of 5.79 and 2.07 × 10⁵ m/s. With one relaxation time, the current's spin polarisation is 9%, in favour of the minority spin."]}, "run_times": {"this_property": ["r²SCAN single point with band energies, 5 runs (12 atoms, 726 k-points, spin-polarised): from 18 s (bands at 60 k-points) to 41 s (bands at 320 k-points) on 16 vCPUs (AMD EPYC), summing to 2.5 min.", "BoltzTraP2, band interpolation and Boltzmann transport, 3 runs (12 atoms): from 15 s (29 bands, 60 irreducible k-points) to 26 s (30 bands, 355 irreducible k-points) on 4 vCPUs (AMD EPYC), summing to 60 s.", "Together these used 45 vCPU-minutes."]}}